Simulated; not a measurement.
{"series": "TiI4* + SiH3* → TiI3* + SiH3I*, on the clean faces of conductors", "what_changes": "the face", "about": "These values are gathered from the members' own records, and the series may have further members that aren't given here. A pair of members is compared in the methods that have both. The methods disagree on it if two put it in opposite orders, each by more than any stated margin, and it's otherwise too close to tell if one is within that margin. Signs are counted likewise. A percentage is null where the mean size is within the margin. Agreement between methods doesn't show that they're right.", "quantities": [{"quantity": "the reaction's energy, in eV"}, {"quantity": "the barrier, as the rise from the reactants to the highest of them, the top and the products, in eV", "methods_and_checks": ["Plane-wave PAW DFT. rev-vdW-DF2 made the structures and vibrations, from starts that learned potentials proposed, and r²SCAN+rVV10, optB88-vdW and RPBE are single points on those structures. optB88-vdW is close kin to rev-vdW-DF2, so their agreement shows little, and RPBE has no dispersion, so it binds large fragments too weakly. A star marks what is adsorbed. Each fragment is alone in its cell on a clean face, where a film that grows is crowded and rough. Energies are electronic, with no zero-point energy unless they say so. Against 15 barriers of small molecules on Ru, Rh, Ir and NiAl, derived from measurements (three are those of functionals that match molecular beams, one of them RPBE), the mean absolute error was 0.41 eV (46% of the mean size) in rev-vdW-DF2, 0.50 (55%) in r²SCAN+rVV10, 0.35 (39%) in optB88-vdW and 0.16 (18%) in RPBE. On average rev-vdW-DF2 put the 7 from the gas 0.56 eV (77%) too low, the 5 splittings on the surface 0.29 eV (31%) too low and the 3 recombinations 0.28 eV (22%) too high. In rev-vdW-DF2, 29 differences between them of over 0.2 eV (0.87 on average) were 58% off, and 86% had the right sign. So rev-vdW-DF2 missed our pass mark (0.2 eV and 25%, with differences under 50% off and 85% right in sign). RPBE met it. Trends between faces are barely tested. No measured case had a halogen, a precursor or a large ligand, or was on Mo or a silicide. In all 26 whole reactions that were checked against tabulated enthalpies (of metal halides, carbonyls and RuO₄), all four methods put the way from the gaseous precursor to the film too far uphill, by a mean 1.6 to 1.9 eV a molecule (47% to 57% of the mean size). Their spread doesn't show this error, and how it's shared among the steps is unknown."], "members": [{"member": "C49-TiSi₂(021)", "note": "Further bonds part past its top. SiH3I* is taken as it lands from the gas, with no full bond from its Si to the slab. A form with one may be much lower, and may be the one in which it lands on another face. TiI4* moves an atom of the slab by 1.38 Å, so it doesn't simply lie on the face as that was cut. The top moves an atom of the slab by 0.82 Å, so it doesn't simply lie on the face as that was cut.", "rev-vdW-DF2": 1.46, "r²SCAN+rVV10": 1.55, "optB88-vdW": 1.59, "RPBE": 1.47}, {"member": "C54-TiSi₂(111)", "note": "SiH3I* is taken as it lands from the gas, with no full bond from its Si to the slab. A form with one may be much lower, and may be the one in which it lands on another face. SiH3I* has a pose 0.11 eV lower in rev-vdW-DF2 that counts as broken, though its Si–H distance is only 2.04 Å, so its energy depends on where a bond is taken to end.", "rev-vdW-DF2": 0.47, "r²SCAN+rVV10": 0.41, "optB88-vdW": 0.44, "RPBE": 0.63}, {"member": "C54-TiSi₂(131)", "note": "On a rigid slab the saddle has no imaginary mode, so its lowest one is left out of the rates.", "rev-vdW-DF2": 1.29, "r²SCAN+rVV10": 1.56, "optB88-vdW": 1.19, "RPBE": 1.21}, {"member": "TiSi(210)", "rev-vdW-DF2": 0.41, "r²SCAN+rVV10": 0.49, "optB88-vdW": 0.37, "RPBE": 0.57}, {"member": "Ti₅Si₃(0001)", "note": "TiI4* has no spin in r²SCAN+rVV10, which would make the slab a stronger magnet. Its energy includes rev-vdW-DF2's change with spin less the clean slab's, of -0.01 eV. TiI4* had the program's warning on its electronic state: unconfirmed state. SiH3* has no spin in r²SCAN+rVV10, which would make the slab a stronger magnet. Its energy includes rev-vdW-DF2's change with spin less the clean slab's, of -0.02 eV. SiH3* had the program's warning on its electronic state: unconfirmed state. TiI3* has no spin in r²SCAN+rVV10, which would make the slab a stronger magnet. Its energy includes rev-vdW-DF2's change with spin less the clean slab's, of -0.06 eV. SiH3I* has no spin in r²SCAN+rVV10, which would make the slab a stronger magnet. Its energy includes rev-vdW-DF2's change with spin less the clean slab's, of -0.02 eV. SiH3I* had the program's warning on its electronic state: unconfirmed state. The top has no spin in r²SCAN+rVV10, which would make the slab a stronger magnet. Its energy includes rev-vdW-DF2's change with spin less the clean slab's, of -0.01 eV. The top had the program's warning on its electronic state: unconfirmed state.", "rev-vdW-DF2": 1.15, "r²SCAN+rVV10": 1.14, "optB88-vdW": 1.11, "RPBE": 0.9}]}]}